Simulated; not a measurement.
{"material": "amorphous SiO₂/largely crystalline HfO₂ with an oxide layer of 50% Nb and 50% P", "family": "dipole layers between amorphous silica and largely crystalline hafnia", "design": {"dopant": "P", "codopant": "Nb", "share": 50}, "added_cations_1e14_per_cm2": {"Nb": 3.63, "P": 3.63}, "method": "Learned potentials made this structure. NEP89 quenched the two films, and PET-MAD relaxed them, and then, with every mass set to 25 u, melted the middle of the stack at 5000 K, held it at 3200 K for 4.5 ps, cooled it to 1400 K in 9 ps and then to 100 K, and relaxed it. r²SCAN at 500 eV (PAW, Γ point, dipole correction) then relaxed it for up to 12 steps, towards 0.12 eV/Å. Atoms tagged 0 stayed where the potentials put them, and those tagged 2 moved as one body. The undoped stacks' and crystalline oxides' values were calculated beforehand in the DFT code, with the same PAW files. A threshold shift is the vacuum step of a blank, which is the same stack with a layer of HfO₂, less this stack's. In trials with P alone, no chain of bonds joined the silica to the hafnia in 3 of 16 cells. The shift of such a cell is that of two separate faces with the oxide between them, and not of a bonded gate stack.", "check_against_measurements": "This method missed its check: for six elements, differences between mean shifts were 0.32 V off, where 0.25 was allowed and predicting no change gives 0.44. That supports a large change's direction, and not its size. The other quantities are unchecked. No measured shift was compared for Nb. No measured shift was compared for P.", "limits": "There is no silicon channel, gate metal or fixed charge, and the layer was put at the interface by hand. The potentials have no explicit long-range electrostatics. PET-MAD's energies favour large dipoles more than r²SCAN's do, so it probably exaggerates differences between layers. The slab's free faces can set its gap. The melt's height is fixed by an assumed volume for each oxide, which the added thickness mostly repeats.", "note": "This is one small glass. Its step scatters from glass to glass by 0.6 to 1.2 V, depending on the layer, so only the mean of many is a prediction. A state's shares are as the DFT code divides it among the atoms, and another division would give other shares.", "zero_of_the_shifts": "The blank only adds HfO₂ to HfO₂, which should shift nothing, yet its vacuum step lies 0.26 ± 0.05 V from that of the stack with no layer, for an unknown cause. So the zero of these shifts is unsure by about that much, and those from the blank were mostly more negative than the measured ones.", "threshold_shift_of_all_cells_V": {"mean": -0.368, "standard_error": 0.099, "cells": 125, "mean_from_the_stack_with_no_layer": -0.098}, "r2SCAN": {"vacuum_step_hafnia_less_silica_eV": -1.28, "slab_gap_eV": 3.167, "highest_filled_state_shares": {"Si": 0.0, "O": 0.95, "Hf": 0.05, "Nb": 0.0, "P": 0.0}, "lowest_empty_state_shares": {"Si": 0.0, "O": 0.32, "Hf": 0.05, "Nb": 0.63, "P": 0.0}, "threshold_shift_V": -0.862, "largest_force_left_eV_per_angstrom": 0.108, "dopants": {"Nb": {"effective_coordination_number": 5.04, "oxygen_bond_angstrom": 1.948, "share_of_its_oxygens_on_Si": 0.1, "share_of_its_oxygens_on_Hf": 0.45}, "P": {"effective_coordination_number": 3.98, "oxygen_bond_angstrom": 1.533, "share_of_its_oxygens_on_Si": 0.12, "share_of_its_oxygens_on_Hf": 0.5}}, "Si_O_Si_bridges": 46, "oxygens_on_one_Si": 4, "O_O_bonds": 0}, "structure_from_the_learned_potentials": {"cell_angstrom": [10.5, 10.5, 30.0], "elements": "Si Si O O O Si O Si Si O O Si O O Si O O O O O O Si O O Si Si Si Si O O O Si O O O O Si O Si O O O O O Si O O O Si O O Si O Si O O Si O O O Si O Si O O O O O Si O Si O Hf O Hf O O O O O O O O O Hf Hf Hf Hf O O O O O O O Hf Hf Hf O O O O O Hf Hf O O O O Hf O Hf O O O Hf O Hf Hf O Hf O O Hf O O O O Hf Hf Hf O Hf O O O O O Hf O Hf O O O O Nb O O O O O P P O P O O O O O O Nb O O O O Nb O P O Nb O", "tags": "1101001110111000010010110100001001100010000000110111110001011111001110111111111111212121212221121122212222212222121221221212122121211121211112221111111111111111111111111111", "positions_angstrom": [[0.066, 5.01, 12.184], [5.865, 7.619, 9.571], [6.332, 1.3, 5.22], [4.386, 4.566, 12.049], [5.314, 8.679, 8.428], [4.929, 1.329, 6.074], [10.378, 2.026, 15.982], [8.205, 4.365, 10.528], [1.169, 1.413, 12.865], [9.841, 3.925, 6.947], [6.927, 5.233, 11.173], [8.817, 0.362, 13.179], [2.794, 2.921, 10.563], [1.359, 10.039, 5.467], [8.41, 9.022, 7.414], [3.289, 8.158, 5.647], [5.456, 6.79, 6.443], [9.686, 5.012, 10.785], [3.045, 9.826, 7.66], [9.927, 9.384, 6.985], [4.606, 6.727, 10.042], [8.284, 3.799, 7.409], [1.542, 0.643, 9.837], [10.447, 0.436, 13.186], [10.483, 0.13, 6.112], [0.288, 8.087, 12.008], [7.74, 1.018, 5.995], [6.879, 6.454, 7.138], [4.402, 2.863, 6.154], [0.426, 1.409, 6.982], [1.584, 8.86, 11.32], [3.821, 6.833, 6.426], [3.861, 0.31, 5.384], [6.741, 3.887, 13.375], [9.461, 4.289, 13.188], [8.003, 7.577, 6.809], [0.567, 2.962, 7.374], [3.082, 6.84, 7.905], [1.354, 2.219, 10.188], [7.867, 2.301, 6.981], [8.279, 9.181, 9.006], [9.19, 0.723, 5.241], [6.716, 6.516, 8.757], [3.444, 5.372, 5.8], [4.472, 10.071, 8.433], [1.948, 3.514, 6.799], [8.315, 1.827, 13.623], [3.881, 10.119, 10.044], [2.856, 9.693, 6.03], [0.544, 6.543, 12.312], [8.123, 2.978, 11.353], [3.572, 5.87, 9.101], [6.728, 8.306, 10.767], [8.189, 3.26, 12.951], [8.104, 3.951, 9.001], [0.556, 2.949, 8.992], [3.469, 4.04, 6.749], [2.46, 0.586, 12.276], [7.447, 10.14, 6.776], [8.461, 9.981, 14.486], [5.934, 4.979, 12.474], [1.592, 2.292, 14.202], [2.888, 4.342, 11.381], [1.595, 4.392, 12.361], [3.98, 4.497, 8.254], [5.157, 0.792, 7.608], [2.525, 5.446, 10.237], [8.248, 10.283, 11.734], [2.43, 10.221, 10.858], [7.414, 4.981, 6.713], [8.199, 9.043, 10.644], [9.517, 8.184, 11.006], [7.359, 6.057, 20.731], [4.24, 5.063, 18.659], [7.505, 1.273, 20.331], [4.47, 1.025, 16.866], [5.788, 0.042, 14.632], [10.254, 8.5, 13.509], [2.37, 2.528, 21.142], [4.152, 7.587, 19.249], [5.691, 5.104, 21.106], [9.255, 2.35, 21.034], [2.322, 9.399, 24.771], [9.402, 7.199, 17.945], [2.319, 2.715, 23.246], [2.335, 4.222, 18.46], [5.819, 7.964, 23.251], [5.911, 8.732, 19.254], [4.07, 6.561, 22.765], [2.196, 0.097, 20.54], [9.321, 9.395, 24.776], [7.569, 9.083, 22.959], [2.319, 1.339, 24.718], [9.222, 7.756, 20.846], [9.151, 9.689, 17.246], [4.072, 0.05, 24.343], [2.664, 8.907, 19.537], [9.317, 3.83, 19.302], [2.32, 6.589, 24.721], [0.57, 9.082, 22.956], [0.573, 6.562, 22.764], [1.846, 5.629, 17.13], [0.57, 3.832, 22.953], [5.82, 2.716, 23.246], [7.571, 0.048, 24.344], [2.317, 4.148, 24.772], [7.568, 6.563, 22.765], [2.321, 5.2, 20.402], [4.069, 1.312, 22.762], [7.57, 5.299, 24.344], [0.572, 1.311, 22.76], [9.32, 2.715, 23.245], [7.381, 4.428, 19.284], [5.821, 4.144, 24.775], [0.392, 5.148, 18.94], [4.069, 5.299, 24.346], [7.571, 1.311, 22.761], [6.063, 5.123, 17.896], [0.571, 5.298, 24.343], [9.32, 6.586, 24.718], [0.707, 1.414, 20.651], [4.07, 3.833, 22.958], [9.83, 6.646, 15.377], [9.32, 7.965, 23.25], [6.783, 6.865, 18.882], [4.073, 9.085, 22.954], [9.32, 1.335, 24.714], [10.18, 10.497, 19.536], [2.321, 7.965, 23.248], [4.025, 1.351, 20.639], [0.571, 0.05, 24.342], [2.374, 7.658, 21.163], [4.102, 6.17, 20.675], [3.792, 2.431, 18.818], [5.819, 9.393, 24.78], [7.638, 9.782, 19.822], [9.321, 4.146, 24.773], [4.475, 9.989, 20.014], [9.951, 0.996, 17.652], [5.682, 3.202, 17.272], [0.58, 6.394, 20.608], [5.821, 1.333, 24.713], [7.571, 3.833, 22.956], [5.817, 6.584, 24.721], [0.59, 2.561, 18.96], [4.856, 9.778, 15.824], [2.85, 10.038, 15.351], [5.888, 9.231, 17.336], [7.528, 7.634, 14.908], [2.134, 2.996, 16.638], [0.738, 8.848, 15.927], [1.925, 9.636, 16.503], [5.012, 1.983, 17.884], [5.006, 7.875, 15.109], [6.179, 6.924, 14.896], [5.941, 1.266, 18.87], [5.94, 7.711, 21.156], [0.536, 2.258, 11.601], [0.764, 8.081, 19.337], [1.383, 0.271, 17.37], [5.845, 2.151, 21.156], [9.42, 8.502, 15.195], [8.464, 1.96, 18.652], [9.322, 5.202, 20.868], [9.198, 4.38, 17.296], [6.16, 5.838, 15.993], [9.401, 8.671, 19.068], [0.531, 4.333, 15.307], [1.061, 2.931, 15.555], [5.903, 6.292, 13.474], [10.459, 5.647, 16.83], [2.79, 8.795, 17.455]]}, "structure_after_r2SCAN": {"cell_angstrom": [10.5, 10.5, 30.0], "elements": "Si Si O O O Si O Si Si O O Si O O Si O O O O O O Si O O Si Si Si Si O O O Si O O O O Si O Si O O O O O Si O O O Si O O Si O Si O O Si O O O Si O Si O O O O O Si O Si O Hf O Hf O O O O O O O O O Hf Hf Hf Hf O O O O O O O Hf Hf Hf O O O O O Hf Hf O O O O Hf O Hf O O O Hf O Hf Hf O Hf O O Hf O O O O Hf Hf Hf O Hf O O O O O Hf O Hf O O O O Nb O O O O O P P O P O O O O O O Nb O O O O Nb O P O Nb O", "tags": "1101001110111000010010110100001001100010000000110111110001011111001110111111111111212121212221121122212222212222121221221212122121211121211112221111111111111111111111111111", "positions_angstrom": [[0.084, 4.867, 12.162], [5.84, 7.6, 9.562], [6.332, 1.3, 5.22], [4.386, 4.359, 11.943], [5.314, 8.679, 8.428], [4.929, 1.329, 6.074], [10.398, 1.733, 15.758], [8.246, 4.246, 10.527], [1.18, 1.196, 12.753], [9.841, 3.925, 6.947], [6.93, 5.059, 11.105], [8.857, 0.167, 13.181], [2.775, 2.787, 10.476], [1.359, 10.039, 5.467], [8.41, 9.022, 7.414], [3.289, 8.158, 5.647], [5.456, 6.79, 6.443], [9.719, 4.896, 10.766], [3.045, 9.826, 7.66], [9.927, 9.384, 6.985], [4.584, 6.707, 10.04], [8.284, 3.799, 7.409], [1.506, 0.527, 9.737], [10.486, 0.239, 13.173], [10.483, 0.13, 6.112], [0.254, 7.909, 11.904], [7.74, 1.018, 5.995], [6.879, 6.454, 7.138], [4.402, 2.863, 6.154], [0.426, 1.409, 6.982], [1.523, 8.722, 11.197], [3.821, 6.833, 6.426], [3.861, 0.31, 5.384], [6.721, 3.648, 13.27], [9.445, 4.139, 13.132], [8.003, 7.577, 6.809], [0.567, 2.962, 7.374], [3.082, 6.84, 7.905], [1.329, 2.098, 10.122], [7.867, 2.301, 6.981], [8.279, 9.181, 9.006], [9.19, 0.723, 5.241], [6.716, 6.516, 8.757], [3.444, 5.372, 5.8], [4.472, 10.071, 8.433], [1.948, 3.514, 6.799], [8.354, 1.648, 13.574], [3.872, 10.065, 10.013], [2.856, 9.693, 6.03], [0.599, 6.392, 12.268], [8.18, 2.821, 11.287], [3.554, 5.854, 9.1], [6.718, 8.244, 10.761], [8.204, 3.07, 12.89], [8.104, 3.951, 9.001], [0.556, 2.949, 8.992], [3.469, 4.04, 6.749], [2.466, 0.403, 12.162], [7.447, 10.14, 6.776], [8.503, 9.825, 14.512], [5.93, 4.74, 12.358], [1.701, 2.041, 14.053], [2.875, 4.194, 11.304], [1.595, 4.211, 12.303], [3.98, 4.497, 8.254], [5.157, 0.792, 7.608], [2.519, 5.361, 10.221], [8.309, 10.119, 11.729], [2.388, 10.077, 10.746], [7.414, 4.981, 6.713], [8.209, 8.916, 10.618], [9.487, 7.966, 10.889], [7.345, 5.502, 20.431], [4.288, 4.621, 18.338], [7.488, 0.769, 19.999], [4.401, 0.608, 16.559], [5.76, -0.446, 14.321], [10.115, 8.313, 13.358], [2.35, 1.998, 20.839], [4.151, 7.086, 18.93], [5.689, 4.547, 20.798], [9.231, 1.816, 20.724], [2.309, 8.811, 24.465], [9.36, 6.716, 17.758], [2.307, 2.126, 22.94], [2.385, 3.855, 18.155], [5.806, 7.375, 22.945], [5.893, 8.212, 18.933], [4.057, 5.972, 22.459], [2.186, -0.391, 20.165], [9.308, 8.807, 24.47], [7.557, 8.494, 22.653], [2.306, 0.75, 24.412], [9.237, 7.25, 20.601], [9.182, 9.175, 16.958], [4.059, -0.539, 24.037], [2.669, 8.39, 19.258], [9.313, 3.33, 18.967], [2.308, 6.001, 24.415], [0.557, 8.494, 22.65], [0.56, 5.973, 22.458], [1.835, 5.34, 16.92], [0.557, 3.244, 22.647], [5.807, 2.127, 22.94], [7.558, -0.54, 24.038], [2.305, 3.559, 24.466], [7.556, 5.974, 22.459], [2.341, 4.694, 20.119], [4.056, 0.723, 22.456], [7.558, 4.71, 24.038], [0.56, 0.722, 22.454], [9.308, 2.126, 22.939], [7.368, 3.891, 18.985], [5.809, 3.555, 24.469], [0.41, 4.631, 18.649], [4.057, 4.71, 24.04], [7.559, 0.722, 22.455], [6.112, 4.629, 17.578], [0.558, 4.71, 24.037], [9.308, 5.997, 24.412], [0.69, 0.914, 20.338], [4.058, 3.245, 22.652], [9.686, 6.296, 15.171], [9.308, 7.376, 22.944], [6.772, 6.347, 18.588], [4.061, 8.497, 22.648], [9.308, 0.746, 24.408], [10.173, 10.002, 19.207], [2.309, 7.377, 22.942], [4.011, 0.834, 20.326], [0.558, -0.539, 24.036], [2.384, 7.122, 20.865], [4.136, 5.664, 20.372], [3.812, 1.991, 18.54], [5.807, 8.804, 24.474], [7.634, 9.268, 19.528], [9.308, 3.557, 24.467], [4.491, 9.47, 19.753], [9.944, 0.546, 17.325], [5.674, 2.731, 16.942], [0.587, 5.86, 20.309], [5.809, 0.745, 24.407], [7.558, 3.245, 22.65], [5.805, 5.996, 24.415], [0.531, 2.021, 18.641], [4.814, 9.379, 15.557], [2.823, 9.53, 15.015], [5.868, 8.829, 17.07], [7.427, 7.449, 14.767], [2.164, 2.663, 16.44], [0.774, 8.252, 15.707], [1.914, 9.147, 16.188], [4.998, 1.532, 17.584], [4.89, 7.438, 14.982], [6.146, 6.621, 14.73], [5.931, 0.783, 18.537], [5.911, 7.143, 20.85], [0.516, 2.068, 11.536], [0.766, 7.579, 19.072], [1.337, -0.166, 16.956], [5.833, 1.608, 20.852], [9.335, 8.184, 15.081], [8.441, 1.462, 18.316], [9.321, 4.681, 20.542], [9.17, 4.01, 17.008], [6.231, 5.458, 15.73], [9.398, 8.191, 18.861], [0.585, 4.032, 15.1], [1.086, 2.628, 15.365], [5.926, 6.085, 13.282], [10.438, 5.302, 16.58], [2.826, 8.422, 17.194]]}, "run_times": ["melt and quench of 2 cells with the learned potential PET-MAD, 64 runs (172 atoms): 2,159 to 6,848 s each on 4 vCPUs (AMD EPYC, Intel Xeon).", "r²SCAN relaxation, 127 runs (172 atoms): 137 to 785 s each on 16 vCPUs (AMD EPYC, Intel Xeon).", "HSE06 single point, 4 runs (172 atoms): 536 to 922 s each on 16 vCPUs (AMD EPYC, Intel Xeon)."]}